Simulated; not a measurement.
{"material": "amorphous SiO₂/largely crystalline HfO₂ with an oxide layer of 75% Zr and 25% P", "family": "dipole layers between amorphous silica and largely crystalline hafnia", "design": {"dopant": "P", "codopant": "Zr", "share": 75}, "added_cations_1e14_per_cm2": {"P": 1.81, "Zr": 5.44}, "method": "Learned potentials made this structure. NEP89 quenched the two films, and PET-MAD relaxed them, and then, with every mass set to 25 u, melted the middle of the stack at 5000 K, held it at 3200 K for 4.5 ps, cooled it to 1400 K in 9 ps and then to 100 K, and relaxed it. r²SCAN at 500 eV (PAW, Γ point, dipole correction) then relaxed it for up to 12 steps, towards 0.12 eV/Å. Atoms tagged 0 stayed where the potentials put them, and those tagged 2 moved as one body. The undoped stacks' and crystalline oxides' values were calculated beforehand in the DFT code, with the same PAW files. A threshold shift is the vacuum step of a blank, which is the same stack with a layer of HfO₂, less this stack's. In trials with P alone, no chain of bonds joined the silica to the hafnia in 3 of 16 cells. The shift of such a cell is that of two separate faces with the oxide between them, and not of a bonded gate stack.", "check_against_measurements": "This method missed its check: for six elements, differences between mean shifts were 0.32 V off, where 0.25 was allowed and predicting no change gives 0.44. That supports a large change's direction, and not its size. The other quantities are unchecked. No measured shift was compared for P. No measured shift was compared for Zr.", "limits": "There is no silicon channel, gate metal or fixed charge, and the layer was put at the interface by hand. The potentials have no explicit long-range electrostatics. PET-MAD's energies favour large dipoles more than r²SCAN's do, so it probably exaggerates differences between layers. The slab's free faces can set its gap. The melt's height is fixed by an assumed volume for each oxide, which the added thickness mostly repeats.", "note": "This is one small glass. Its step scatters from glass to glass by 0.6 to 1.2 V, depending on the layer, so only the mean of many is a prediction. A state's shares are as the DFT code divides it among the atoms, and another division would give other shares.", "zero_of_the_shifts": "The blank only adds HfO₂ to HfO₂, which should shift nothing, yet its vacuum step lies 0.26 ± 0.05 V from that of the stack with no layer, for an unknown cause. So the zero of these shifts is unsure by about that much, and those from the blank were mostly more negative than the measured ones. This layer's mean shift is negative from the blank and positive from the stack with no layer, so the calculation doesn't show which way it moves a threshold.", "threshold_shift_of_all_cells_V": {"mean": -0.114, "standard_error": 0.075, "cells": 125, "mean_from_the_stack_with_no_layer": 0.138}, "r2SCAN": {"vacuum_step_hafnia_less_silica_eV": -1.679, "slab_gap_eV": 2.26, "highest_filled_state_shares": {"O": 0.93, "Si": 0.07, "Hf": 0.0, "P": 0.0, "Zr": 0.0}, "lowest_empty_state_shares": {"O": 0.28, "Si": 0.01, "Hf": 0.03, "P": 0.0, "Zr": 0.67}, "threshold_shift_V": 0.911, "largest_force_left_eV_per_angstrom": 0.053, "dopants": {"P": {"effective_coordination_number": 3.98, "oxygen_bond_angstrom": 1.538, "share_of_its_oxygens_on_Si": 0.0, "share_of_its_oxygens_on_Hf": 0.5}, "Zr": {"effective_coordination_number": 5.24, "oxygen_bond_angstrom": 2.079, "share_of_its_oxygens_on_Si": 0.36, "share_of_its_oxygens_on_Hf": 0.44}}, "Si_O_Si_bridges": 43, "oxygens_on_one_Si": 9, "O_O_bonds": 0}, "structure_from_the_learned_potentials": {"cell_angstrom": [10.5, 10.5, 30.0], "elements": "O Si Si O O Si Si O O Si O O O O O O Si Si O O O O O Si O O O O O Si O O Si Si Si O O O O O Si O Si O O Si O Si O O O O O O Si Si Si O Si O Si O O O O O Si Si Si O O O O O Hf O O O O O Hf O Hf O Hf O O O O Hf O O O O O Hf O Hf Hf O Hf O O Hf Hf O O O O Hf O O Hf O O Hf Hf O Hf Hf O Hf Hf O O O Hf O O O O Hf O Hf O O Hf Hf O O O O O O O O P Zr O Zr O O O O O Zr Zr O Zr Zr O O P O O O O O O", "tags": "1000100101101101111100110000111110100111001011001001100111001011001001112222122121212212112222211222212112121122122112121111112121122112221111111111111111111111111111111", "positions_angstrom": [[2.32, 2.855, 11.161], [0.858, 0.258, 6.806], [0.683, 7.931, 6.458], [0.767, 7.976, 8.088], [8.46, 2.576, 13.503], [5.648, 7.048, 6.712], [1.409, 3.101, 6.871], [4.851, 6.351, 13.056], [6.904, 7.275, 5.66], [2.781, 1.623, 12.25], [0.214, 8.837, 12.512], [8.52, 2.298, 8.333], [5.865, 2.768, 12.746], [4.17, 1.071, 11.712], [2.857, 6.079, 8.178], [1.674, 0.465, 12.14], [1.866, 5.307, 14.561], [5.701, 1.567, 11.674], [9.466, 6.898, 11.446], [1.914, 8.918, 10.437], [10.346, 3.455, 6.613], [1.143, 9.414, 5.924], [2.899, 2.312, 13.669], [9.562, 8.512, 11.393], [4.306, 6.373, 6.056], [8.108, 4.556, 7.112], [7.948, 8.412, 7.745], [8.141, 2.042, 5.86], [8.106, 8.957, 11.891], [7.572, 2.547, 9.64], [8.217, 4.702, 11.938], [1.758, 5.271, 10.466], [5.253, 6.867, 11.598], [8.178, 8.204, 6.124], [6.634, 9.416, 11.4], [1.36, 10.481, 8.329], [1.685, 6.778, 5.93], [3.672, 1.304, 9.139], [6.536, 9.424, 9.782], [2.798, 8.695, 12.96], [8.206, 0.493, 6.414], [6.148, 6.028, 7.861], [8.952, 3.273, 12.165], [6.993, 0.261, 7.509], [1.955, 5.004, 12.998], [1.712, 9.353, 12.002], [1.627, 2.932, 8.458], [8.802, 3.104, 6.937], [9.956, 9.219, 9.988], [5.395, 8.51, 7.442], [6.852, 3.969, 9.363], [8.639, 2.398, 10.846], [4.16, 6.481, 10.47], [9.749, 0.4, 6.928], [2.838, 5.842, 6.584], [2.983, 2.644, 9.335], [8.231, 5.968, 10.962], [6.73, 6.545, 11.054], [6.639, 9.308, 8.177], [1.596, 1.596, 6.238], [1.457, 4.238, 11.667], [2.412, 4.269, 6.298], [5.388, 8.489, 11.908], [6.277, 1.728, 10.167], [9.667, 7.594, 5.934], [8.064, 9.692, 5.419], [3.173, 5.505, 9.64], [0.899, 9.18, 9.179], [7.376, 5.182, 8.429], [8.499, 5.879, 9.362], [0.037, 3.639, 12.041], [3.829, 4.039, 9.45], [4.661, 6.537, 22.77], [4.331, 8.286, 24.581], [3.183, 10.036, 24.155], [7.14, 4.787, 24.534], [6.021, 4.753, 21.04], [9.584, 8.289, 24.578], [7.183, 10.04, 22.575], [2.031, 1.058, 16.14], [0.519, 1.287, 23.048], [0.234, 8.319, 16.982], [5.776, 4.786, 23.056], [8.94, 6.892, 19.499], [3.186, 3.036, 24.152], [1.888, 4.792, 24.531], [6.415, 0.105, 18.51], [7.189, 6.531, 22.573], [5.414, 8.762, 15.31], [7.304, 10.171, 20.312], [4.659, 3.037, 22.762], [4.657, 10.039, 22.77], [9.91, 6.54, 22.765], [1.886, 1.287, 24.521], [9.584, 4.792, 24.581], [2.326, 9.832, 20.58], [3.209, 1.234, 20.159], [8.439, 6.537, 24.158], [5.774, 1.289, 23.06], [9.582, 1.282, 24.576], [8.437, 3.038, 24.163], [9.097, 9.711, 19.504], [1.933, 3.041, 22.568], [1.976, 3.155, 20.471], [2.298, 9.936, 17.122], [7.189, 3.037, 22.577], [0.671, 6.406, 15.041], [9.909, 3.041, 22.773], [0.744, 1.246, 20.935], [7.098, 3.086, 20.518], [9.903, 10.037, 22.76], [7.142, 8.286, 24.527], [10.14, 1.128, 19.22], [1.933, 10.034, 22.568], [1.938, 6.536, 22.568], [7.092, 6.412, 20.385], [10.412, 8.173, 19.121], [4.328, 1.291, 24.58], [3.517, 6.648, 19.737], [3.186, 6.536, 24.156], [3.195, 4.658, 20.161], [4.782, 1.406, 18.94], [10.069, 4.865, 19.173], [9.245, 4.755, 17.268], [0.583, 4.594, 20.927], [6.851, 5.474, 17.35], [0.524, 4.791, 23.054], [3.487, 5.792, 17.736], [1.89, 8.289, 24.525], [8.32, 4.57, 20.075], [0.786, 8.444, 20.863], [8.437, 10.036, 24.157], [7.14, 1.291, 24.536], [5.966, 10.256, 16.409], [6.613, 8.353, 20.797], [4.33, 4.782, 24.575], [0.523, 8.29, 23.05], [5.772, 8.288, 23.056], [2.53, 8.122, 18.456], [5.923, 1.26, 20.84], [5.192, 1.303, 15.396], [1.128, 10.194, 18.827], [3.637, 8.413, 20.76], [4.166, 10.433, 17.574], [6.509, 0.282, 12.238], [9.754, 10.069, 14.988], [8.064, 5.258, 16.444], [5.02, 4.472, 17.618], [1.904, 4.081, 15.586], [3.269, 2.504, 15.633], [5.095, 3.839, 15.742], [0.829, 6.28, 18.541], [9.593, 0.846, 17.199], [8.457, 1.586, 20.191], [0.512, 2.994, 18.928], [6.677, 2.702, 14.555], [2.037, 6.84, 16.879], [2.628, 8.521, 15.786], [4.058, 7.838, 14.192], [9.802, 7.979, 15.326], [3.141, 6.207, 15.06], [8.055, 9.341, 16.53], [8.841, 0.122, 16.099], [6.04, 3.047, 18.796], [5.4, 6.456, 19.286], [8.434, 6.636, 15.795], [7.647, 1.02, 15.641], [7.735, 4.293, 15.327], [3.762, 2.751, 17.763]]}, "structure_after_r2SCAN": {"cell_angstrom": [10.5, 10.5, 30.0], "elements": "O Si Si O O Si Si O O Si O O O O O O Si Si O O O O O Si O O O O O Si O O Si Si Si O O O O O Si O Si O O Si O Si O O O O O O Si Si Si O Si O Si O O O O O Si Si Si O O O O O Hf O O O O O Hf O Hf O Hf O O O O Hf O O O O O Hf O Hf Hf O Hf O O Hf Hf O O O O Hf O O Hf O O Hf Hf O Hf Hf O Hf Hf O O O Hf O O O O Hf O Hf O O Hf Hf O O O O O O O O P Zr O Zr O O O O O Zr Zr O Zr Zr O O P O O O O O O", "tags": "1000100101101101111100110000111110100111001011001001100111001011001001112222122121212212112222211222212112121122122112121111112121122112221111111111111111111111111111111", "positions_angstrom": [[2.383, 2.817, 11.112], [0.858, 0.258, 6.806], [0.683, 7.931, 6.458], [0.767, 7.976, 8.088], [8.632, 2.566, 13.419], [5.648, 7.048, 6.712], [1.409, 3.101, 6.871], [5.04, 6.281, 12.973], [6.904, 7.275, 5.66], [2.862, 1.607, 12.215], [0.286, 8.8, 12.542], [8.52, 2.298, 8.333], [5.991, 2.781, 12.69], [4.256, 1.049, 11.697], [2.857, 6.079, 8.178], [1.764, 0.431, 12.138], [2.147, 5.392, 14.443], [5.783, 1.549, 11.669], [9.569, 6.911, 11.364], [1.924, 8.88, 10.419], [10.346, 3.455, 6.613], [1.143, 9.414, 5.924], [3.014, 2.328, 13.614], [9.624, 8.518, 11.398], [4.306, 6.373, 6.056], [8.108, 4.556, 7.112], [7.948, 8.412, 7.745], [8.141, 2.042, 5.86], [8.17, 8.93, 11.925], [7.611, 2.568, 9.641], [8.308, 4.743, 11.913], [1.834, 5.27, 10.43], [5.37, 6.818, 11.516], [8.178, 8.204, 6.124], [6.707, 9.397, 11.401], [1.36, 10.481, 8.329], [1.685, 6.778, 5.93], [3.718, 1.288, 9.102], [6.584, 9.4, 9.79], [2.896, 8.628, 12.886], [8.206, 0.493, 6.414], [6.148, 6.028, 7.861], [9.08, 3.325, 12.108], [6.993, 0.261, 7.509], [2.205, 4.968, 12.914], [1.794, 9.318, 11.984], [1.627, 2.932, 8.458], [8.802, 3.104, 6.937], [9.98, 9.278, 10.018], [5.395, 8.51, 7.442], [6.852, 3.969, 9.363], [8.741, 2.473, 10.79], [4.258, 6.457, 10.406], [9.749, 0.4, 6.928], [2.838, 5.842, 6.584], [3.015, 2.617, 9.29], [8.336, 5.977, 10.899], [6.845, 6.588, 10.94], [6.639, 9.308, 8.177], [1.596, 1.596, 6.238], [1.587, 4.23, 11.627], [2.412, 4.269, 6.298], [5.467, 8.448, 11.91], [6.37, 1.689, 10.168], [9.667, 7.594, 5.934], [8.064, 9.692, 5.419], [3.241, 5.484, 9.605], [0.899, 9.18, 9.179], [7.376, 5.182, 8.429], [8.576, 5.829, 9.306], [0.152, 3.714, 12.034], [3.87, 4.013, 9.397], [5.081, 6.658, 22.532], [4.751, 8.408, 24.343], [3.602, 10.158, 23.917], [7.56, 4.908, 24.296], [6.429, 4.869, 20.803], [10.004, 8.411, 24.34], [7.602, 10.162, 22.337], [2.329, 1.195, 16.079], [0.938, 1.408, 22.81], [0.604, 8.463, 16.754], [6.195, 4.907, 22.818], [9.335, 7.007, 19.294], [3.605, 3.158, 23.914], [2.307, 4.914, 24.293], [6.777, 0.193, 18.312], [7.608, 6.652, 22.335], [5.752, 8.856, 15.099], [7.693, 10.288, 20.085], [5.078, 3.158, 22.524], [5.077, 10.161, 22.532], [10.33, 6.662, 22.527], [2.306, 1.408, 24.283], [10.003, 4.914, 24.343], [2.727, 9.933, 20.352], [3.606, 1.345, 19.978], [8.858, 6.658, 23.92], [6.193, 1.41, 22.822], [10.001, 1.404, 24.338], [8.857, 3.159, 23.925], [9.479, 9.827, 19.289], [2.353, 3.162, 22.33], [2.37, 3.268, 20.223], [2.646, 10.022, 16.943], [7.608, 3.159, 22.339], [0.984, 6.53, 14.866], [10.329, 3.162, 22.535], [1.133, 1.386, 20.702], [7.491, 3.203, 20.278], [10.323, 10.158, 22.522], [7.562, 8.408, 24.289], [10.52, 1.25, 19.004], [2.353, 10.155, 22.33], [2.357, 6.658, 22.33], [7.487, 6.533, 20.15], [10.792, 8.294, 18.902], [4.747, 1.413, 24.342], [3.884, 6.775, 19.553], [3.605, 6.657, 23.918], [3.605, 4.771, 19.957], [5.15, 1.522, 18.741], [10.452, 4.962, 18.923], [9.601, 4.934, 17.016], [0.975, 4.701, 20.679], [7.201, 5.631, 17.134], [0.944, 4.912, 22.816], [3.852, 5.943, 17.56], [2.31, 8.41, 24.287], [8.702, 4.676, 19.798], [1.184, 8.557, 20.642], [8.856, 10.158, 23.919], [7.559, 1.412, 24.298], [6.29, 10.32, 16.24], [7.019, 8.467, 20.576], [4.75, 4.904, 24.337], [0.942, 8.412, 22.812], [6.191, 8.41, 22.818], [2.858, 8.249, 18.288], [6.312, 1.387, 20.614], [5.462, 1.408, 15.315], [1.488, 10.313, 18.628], [4.059, 8.544, 20.551], [4.505, 10.516, 17.427], [6.573, 0.254, 12.245], [10.068, 10.242, 14.797], [8.4, 5.408, 16.203], [5.379, 4.619, 17.477], [2.186, 4.221, 15.536], [3.536, 2.638, 15.54], [5.378, 3.964, 15.608], [1.2, 6.394, 18.333], [9.897, 0.987, 17.01], [8.843, 1.696, 19.98], [0.899, 3.108, 18.678], [6.896, 2.799, 14.467], [2.375, 6.942, 16.69], [3.025, 8.615, 15.618], [4.358, 7.915, 14.023], [10.139, 8.134, 15.085], [3.439, 6.28, 14.902], [8.409, 9.441, 16.335], [9.15, 0.253, 15.918], [6.429, 3.145, 18.559], [5.764, 6.583, 19.089], [8.759, 6.772, 15.516], [7.918, 1.119, 15.508], [8.033, 4.415, 15.123], [4.079, 2.9, 17.648]]}, "run_times": ["melt and quench of 2 cells with the learned potential PET-MAD, 64 runs (169 atoms): 2,249 to 5,240 s each on 4 vCPUs (AMD EPYC, Intel Xeon).", "r²SCAN relaxation, 126 runs (169 atoms): 118 to 813 s each on 16 vCPUs (AMD EPYC, Intel Xeon).", "HSE06 single point, 3 runs (169 atoms): 500 to 731 s each on 16 vCPUs (AMD EPYC)."]}